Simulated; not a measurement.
{"formula": "Sr2ZnO3", "space_group": "Pnma", "property": "point defect", "of": {"defect": "O vacancy", "site": ["O", "4c", 0.1655, 0.25, 0.7667]}, "method": {"name": "r²SCAN supercell at one k-point, searched from several starting structures in PBEsol, corrected for its size, and set against HSE06's band edges", "program": "VASP 6.6.1, with our DFT code for the band edges and the permittivity, and pydefect 0.10.1 for the correction", "known_error": "Seven anion vacancies' levels were 0.6 eV from measured ones on average; formation energies were 0.5 eV off for Schottky and Frenkel pairs, nearly all in halides, and a like calculation of neutral oxygen vacancies was 0.8 eV off."}, "notes": ["The remaining notes are on the crystal's structure and ground state.", "The gap in r²SCAN is typically 20 to 30% too narrow, by our tests."], "caution": "Some of these results are doubtful; see the notes after them.", "values": {"host_band_gap_eV": 4.3, "stable_charges": [2, 1, 0], "further_charges_may_be_stable": true, "transition_levels": [{"charges": "+2/+1", "above_valence_band_eV": 2.56, "below_conduction_band_eV": 1.74}, {"charges": "+1/0", "above_valence_band_eV": 3.0, "below_conduction_band_eV": 1.29}], "formation_energy_with_fermi_level_at_valence_band_top_eV": {"+2": -3.28, "+1": -0.73, "0": 2.28}, "formation_energy_with_fermi_level_in_mid_gap_eV": 1.02, "growth_for_these_energies": {"favours_the_defect": "most", "chemical_potentials_from_elements_at_0_K_eV": {"O": -3.31}, "in_equilibrium_with": ["the phases into which the crystal would decompose, in its place", "solid SrO from the Materials Project", "solid SrZnO₂ from the Materials Project", "solid Sr₄Zn₅₁ from the Materials Project"]}, "opposite_growth": {"chemical_potentials_from_elements_at_0_K_eV": {"O": -1.1}, "in_equilibrium_with": ["the phases into which the crystal would decompose, in its place", "O₂ gas at 1000 K and 1 bar"], "adds_to_formation_energy_eV": 2.21}, "unpaired_electrons": {"+2": 0, "+1": 1, "0": 0}, "capture_of_a_carrier": {"charge_before": 1, "captures": "hole", "zero_phonon_line_eV": 2.56, "relaxation_energy_eV": 1.17, "mean_phonon_energy_meV": 37, "huang_rhys_factor": 31.3, "classical_barrier_to_nonradiative_capture_eV": 0.41, "emission_peak_if_radiative_eV": 1.39, "emission_width_at_300_K_eV": 0.62}}, "structure": {"cell": {"a": 7.222, "b": 3.485, "c": 13.917}, "sites": [["Sr", "4c", 0.0912, 0.25, 0.2175], ["Sr", "4c", 0.2196, 0.25, 0.9514], ["Zn", "4c", 0.1121, 0.25, 0.6248], ["O", "4c", 0.0197, 0.25, 0.4], ["O", "4c", 0.1655, 0.25, 0.7667], ["O", "4c", 0.363, 0.25, 0.5711]], "relaxed_in": "r²SCAN", "starting_structure": "a guess, made by putting other elements into another crystal's structure, and relaxing or resizing it with learned potentials"}, "ground_state": {"method": "r²SCAN", "program": "our DFT code", "energy_above_hull_meV_per_atom": 6, "magnetic_order": "none"}, "notes_on_the_results": {"notes": ["Charges from +2 to 0 were calculated, in a supercell of 96 atoms whose images lie 10.0 Å apart. There, at one mean-value k-point, away from Γ, VASP relaxed seven defect structures with PBEsol, and then, with r²SCAN, the best at each charge that the defect held. A relaxation stops, often at its first step in the second functional, once it is predicted to gain under 4 meV more in the first or 8 meV in the second, and that gain is counted. One that runs out of steps may have up to 50 meV left. The size correction (after Kumagai and Oba) uses a static permittivity of 12.6 to 13.7 by axis. Of three sites it is on the one that is lowest at a charge of +2, by 0.44 and 0.50 eV in PBEsol. Its other charges were started only there, and on another site its levels may differ.", "Aligned by the mean electrostatic potential, HSE06's valence-band top lies 0.79 eV below r²SCAN's, and its conduction-band bottom 0.22 eV above r²SCAN's, whose gap is 3.29 eV with the supercell's settings. Unless it is said below, a deep level stays put while those edges move, so its depth changes by that edge's shift.", "At a charge of +2, its nearest Zn (at first 2.01 Å away) moves about 0.7 Å outwards. At a charge of +1, with one unpaired electron and 59% of the atoms' spin on one Zn and three O, its nearest Zn (at first 2.01 Å away) moves about 0.05 Å outwards. At a charge of 0, its nearest Zn (at first 2.01 Å away) moves about 0.35 Å inwards.", "These energies put the crystal 6 meV per atom above its competing phases of other formulas, which is within the functional's error, so it is taken as level with them, which narrows the chemical potentials' range or fixes them.", "At a charge of +1 the defect can capture a hole from the valence-band top, which frees 2.56 eV. The atoms then move, by 5.8 amu^½ Å in mass-weighted distance, and give 1.17 eV to phonons, so the emission peaks at 1.39 eV. Of that relaxation, 0.30 eV is the correction for the cell's size, mostly for the ions' polarisation beyond it. The motion and its forces are only those within the cell. By the forces that set off that motion, the phonons' mean energy is 37 meV, and so the Huang–Rhys factor is 31. That makes the band 0.49 eV wide at half its height in the cold, and 0.62 eV at 300 K. The two states' parabolas cross 0.41 eV up, which is the classical barrier to capture without light. Any error in HSE06's gap passes into these energies. Stiff modes rule the phonons' mean energy, so the Huang–Rhys factor is a lower bound. The hole is taken from its band's edge, though by this method it first traps itself in this crystal, by 0.44 eV, which would lower the zero-phonon line by as much. In our tests in GaN, this method's emission peaks were 0.15 to 0.9 eV too low.", "No run was made at a negative charge, since the search stops where PBEsol shows no level of the defect's own for more electrons, so such a state isn't ruled out.", "A separate search, for the crystal's neutral vacancies, which our DFT code relaxed from a learned potential's guesses, found this defect lower, with a formation energy at the valence-band top of 1.64 eV at a charge of 0, though perhaps on another site. So a stable charge or a level may be missing or wrong here.", "O₂ is taken as no richer than at 1000 K and 1 bar, and all else is at 0 K. With the Fermi level less than 1.64 eV above the valence-band top its energy is below zero, so it would form until it had pushed the Fermi level back.", "HSE06 often makes so wide a gap too narrow, by a few tenths of an eV or, in the widest, by over 2 eV, so levels may lie further from one edge or both than is given, and one just inside the true gap may be missed. The edges' error also passes into the formation energies of charged states, and of those with a shallow or localised carrier."]}, "run_times": {"this_property": ["Our DFT code, r²SCAN single point (24 atoms, 30 k-points): 18 s on 4 vCPUs (AMD EPYC).", "Our DFT code, HSE06 single point (24 atoms, 24 k-points): 64 s on 16 vCPUs (AMD EPYC).", "Our DFT code, r²SCAN single point with band energies (24 atoms, 72 k-points, bands at 4 k-points): 26 s on 4 vCPUs (AMD EPYC).", "Our DFT code, r²SCAN DFPT Γ-point phonons, permittivity and Born charges with their ground state (24 atoms, 30 k-points, further k-points of its own for the field's response): 78 s on 16 vCPUs (AMD EPYC).", "pydefect, finite-size charge corrections, 10 runs: 2 to 3 s each on 4 vCPUs (Intel Xeon), summing to 21 s.", "Its runs, timed or not, include those on the perfect crystal, and any on an element, but not those behind its hull of competing phases."]}}